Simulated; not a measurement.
{"formula": "AgAu3Ga2", "space_group": "C2/c", "property": "relaxed structure and formation energy", "method": {"name": "r²SCAN", "program": "dft", "known_error": "On alloys and other crystals with few anions or none in our tests, it missed measured formation enthalpies by 0.05 eV per atom and volumes by 1.5% on average. Its competing phases and elements may have used any of our builds. Put on one zero, their energies agreed within 0.13 meV per atom in nine of ten, but about one magnetic run in fifty ended in another state."}, "notes": ["A learned potential took the relaxation's first steps, and DFT finished it. No distortion of lower symmetry was looked for, except any that an order of spins or orbitals brings, so the crystal may be unstable against one.", "The values with spin–orbit coupling rest on a further run, with no atom moved. All the others leave it out.", "The hull is built from a list of measured and predicted phases of these elements, in the same method. Most of those were relaxed by a learned potential and then loosely by DFT, which in a few left the potential's cell as it was.", "In our tests the cohesive energies of 22 transition metals missed by 0.4 eV per atom on average, and a compound carries its elements' errors in proportion.", "The states at the Fermi level are averaged over about 0.1 eV.", "A label such as Au1 counts that element's sites, in the structure's order.", "The formation energy is relative to fcc Ag, fcc Au and α-Ga.", "Our list of phases has no other structure of this formula, so none was compared."], "structure": {"cell": {"a": 9.466, "b": 10.201, "c": 5.039, "beta": 118.13}, "sites": [["Ag", "4e", 0, 0.071, 0.25], ["Au", "4e", 0, 0.7877, 0.25], ["Au", "8f", 0.1727, 0.4257, 0.663], ["Ga", "8f", 0.219, 0.3257, 0.2338]], "relaxed_in": "r²SCAN", "before_relaxation": {"source": "a calculated one from the Alexandria database", "space_group": "C2/c", "cell": {"a": 9.043, "b": 10.741, "c": 5.13, "beta": 119.47}, "sites": [["Ag", "4e", 0, 0.0701, 0.25], ["Au", "4e", 0, 0.8016, 0.25], ["Au", "8f", 0.1627, 0.4229, 0.6758], ["Ga", "8f", 0.1996, 0.329, 0.2328]]}}, "values": {"formation_energy_eV_per_atom": -0.098, "energy_above_hull_meV_per_atom": 74, "cohesive_energy_eV_per_atom": 3.23, "band_gap_eV": 0.0, "states_at_fermi_level_per_eV_per_atom": 0.28, "unenhanced_sommerfeld_coefficient_mJ_per_K2_per_mol_of_atoms": 0.65, "density_g_per_cm3": 12.97, "volume_Å3_per_atom": 17.88, "magnetic_order": "none", "formation_energy_with_spin_orbit_eV_per_atom": -0.104, "band_gap_with_spin_orbit_eV": 0.0, "states_at_fermi_level_with_spin_orbit_per_eV_per_atom": 0.28, "dimensions_of_bonding": 3, "is_polar": false, "nearest_neighbours_Å": {"Au–Ga": 2.57, "Ag–Au": 2.89}, "neighbours": {"Ag": "7 Au (5 at 2.89 to 2.92 and 2 at 3.45 Å), 4 Ga (2 at 2.90 and 2 at 3.35 Å) and 2 Ag at 2.91 Å", "Au1": "4 Ga (2 at 2.61 and 2 at 2.65 Å), 2 Au at 2.88 Å and 3 Ag (1 at 2.89 and 2 at 2.90 Å)", "Au2": "4 Ga at 2.57 to 2.88 Å, 5 Au at 2.88 to 3.42 Å and 2 Ag at 2.92 and 3.45 Å [1 more Ga at 3.43 Å]", "Ga": "6 Au at 2.57 to 2.88 Å, 2 Ag at 2.90 and 3.35 Å and 2 Ga at 2.91 and 3.10 Å"}, "lowest_mixture_of_other_formulas": [{"formula": "AuGa", "space_group": "Pnma", "share_of_atoms": 0.667, "formation_energy_eV_per_atom": -0.219, "structure_is_from": "the Materials Project"}, {"formula": "AgAu", "space_group": "P4/mmm", "share_of_atoms": 0.333, "formation_energy_eV_per_atom": -0.079, "structure_is_by_analogy": true}], "energy_above_that_mixture_meV_per_atom": 74}, "notes_on_the_results": {"notes": ["No lower state came from starting with parallel spins."]}, "run_times": {"relaxation_and_ground_state": ["The learned potential PET-MAD, first guess at the structure, which DFT may not use (12 atoms): 11 s on 4 vCPUs (AMD EPYC).", "r²SCAN single point, 2 runs (12 atoms): 25 s (45 k-points, spin-polarised) and 25 s (168 k-points, light settings) on 4 vCPUs (Intel Xeon).", "r²SCAN single point, 3 runs (12 atoms): from 16 s (168 k-points, spin-polarised, light settings) to 24 s (486 k-points) on 16 vCPUs (Intel Xeon), summing to 62 s.", "r²SCAN relaxation, 3 runs (12 atoms): from 28 s (192 k-points, 7 steps) to 46 s (192 k-points, 12 steps) on 16 vCPUs (Intel Xeon), summing to 1.9 min.", "r²SCAN single point with band energies (12 atoms, 245 k-points, bands at 329 k-points): 29 s on 16 vCPUs (Intel Xeon).", "r²SCAN single point with density of states (12 atoms, 90 k-points, 720-point k-mesh for the density of states): 21 s on 16 vCPUs (Intel Xeon).", "r²SCAN+SOC single point with density of states (12 atoms, 90 k-points, 720-point k-mesh for the density of states): 1.9 min on 16 vCPUs (Intel Xeon).", "Together these used 94 vCPU-minutes."]}}